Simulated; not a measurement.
{"formula": "Cs3PbCe3Te8", "space_group": "R-3m", "property": "Bader charges", "method": {"name": "r²SCAN+rVV10, with Bader's analysis of the density", "program": "our DFT code", "known_error": "In our tests on over 100 crystals, our DFT code's and VASP's mean charges of an element differed by 0.01 e in the median, and by about 0.3 e at most, in perchlorates, where our DFT code's match a calculation with all the electrons."}, "notes": ["Sites are numbered by element in the order of the structure's list, and are given only where an element's atoms differ by 0.05 e or more.", "A Bader charge is not an oxidation state: in a salt it's usually smaller, and in an alloy it also counts how the atoms share the space.", "Our own script averages the atoms' charges, and gives any maximum of the density on a bond between two like atoms of a non-metal or metalloid to those atoms.", "Electrons between the atoms, as in an electride, count as an atom's unless the density has a maximum there.", "The values leave out spin–orbit coupling.", "The remaining notes are on the crystal's structure and ground state.", "r²SCAN leaves the 4f electron of trivalent Ce at the Fermi level, which can make an insulator a metal. A partly filled 4f shell has several states in r²SCAN, and a calculation can end in one that is up to 0.1 eV per atom above the lowest.", "r²SCAN+rVV10 can give a metal moments that are too large, or that the real one lacks, and can choose the wrong order."], "caution": "The crystal's structure or ground state is in some doubt; see the notes after the results.", "structure": {"cell": {"a": 9.16, "c": 26.601}, "sites": [["Cs", "9d", 0.5, 0, 0.5], ["Pb", "3a", 0, 0, 0], ["Ce", "9e", 0.5, 0, 0], ["Te", "6c", 0, 0, 0.2687], ["Te", "18h", 0.1587, 0.8413, 0.602]], "relaxed_in": "r²SCAN+rVV10", "starting_structure": "a calculated one from the Alexandria database"}, "values": {"mean_charges_e": {"Cs": 0.78, "Pb": 0.76, "Ce": 1.72, "Te": -1.03}, "charges_of_unlike_sites_e": {"Te1": -1.12, "Te2": -1.0}, "mean_basin_volumes_Å3": {"Cs": 41.2, "Pb": 28.2, "Ce": 22.0, "Te": 50.3}}, "ground_state": {"method": "r²SCAN+rVV10", "program": "our DFT code", "energy_above_hull_meV_per_atom": 80, "magnetic_order": "ferromagnetic"}, "notes_on_the_results": {"notes": ["The basins leave out 4% of the cell, where the density is under 0.001 electrons per bohr³.", "The remaining notes are on the crystal's structure and ground state.", "In its magnetic order, a distortion shifts atoms by up to 0.03 Å, which is averaged out in the structure that is given.", "The ground state's Fermi level lies less than 0.1 eV below a gap of about 0.3 eV, with 1 hole between them for every 15 atoms."]}, "run_times": {"this_property": ["Our DFT code, r²SCAN+rVV10 single point with Bader charges (15 atoms, 144 k-points, spin-polarised): 11 min on 16 vCPUs (Intel Xeon)."]}}